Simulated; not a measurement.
{"formula": "ScIn3F6", "space_group": "I4/m", "property": "Bader charges", "method": {"name": "r²SCAN, with Bader's analysis of the density", "program": "our DFT code", "known_error": "In our tests on over 100 crystals, our DFT code's and VASP's mean charges of an element differed by 0.01 e in the median, and by about 0.3 e at most, in perchlorates, where our DFT code's match a calculation with all the electrons."}, "notes": ["A Bader charge is not an oxidation state: in a salt it's usually smaller, and in an alloy it also counts how the atoms share the space.", "Our own script averages the atoms' charges, and gives any maximum of the density on a bond between two like atoms of a non-metal or metalloid to those atoms.", "The remaining notes are on the crystal's structure and ground state.", "The gap of a halide in r²SCAN is typically 25 to 35% too narrow, by our tests."], "values": {"mean_charges_e": {"Sc": 2.23, "In": 0.93, "F": -0.84}, "mean_basin_volumes_Å3": {"Sc": 8.1, "In": 27.8, "F": 15.5}}, "structure": {"cell": {"a": 6.32, "c": 9.239}, "sites": [["Sc", "2a", 0, 0, 0], ["In", "2b", 0, 0, 0.5], ["In", "4d", 0, 0.5, 0.25], ["F", "4e", 0, 0, 0.2183], ["F", "8h", 0.1264, 0.2941, 0]], "relaxed_in": "r²SCAN", "starting_structure": "a calculated one from the Open Quantum Materials Database"}, "ground_state": {"method": "r²SCAN", "program": "our DFT code", "energy_above_hull_meV_per_atom": 119, "magnetic_order": "none"}, "run_times": {"this_property": ["Our DFT code, r²SCAN single point with Bader charges (10 atoms, 6×6×6 k-mesh): 11 s on 4 vCPUs (AMD EPYC)."]}}